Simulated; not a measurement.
{"formula": "SrMgCr(PO4)2", "space_group": "P-1", "property": "phonon spectrum", "method": {"name": "harmonic phonons by finite displacements in r²SCAN+U", "program": "The DFT code for the forces and phonopy 4.13 for the interpolation, with our own scripts for the force constants and sums", "known_error": "In our tests of r²SCAN on magnetic insulators, mostly with a U, the highest optical frequency at Γ, without any longitudinal shift, was typically 1% from the measured one and at worst 35% (17 crystals), and the entropy, which lacks the spins' part, up to 22% too low (4)."}, "notes": ["The force constants are from frozen waves at 8 distinct wavevectors, on a superlattice that is at least 11 Å across.", "The LO–TO splitting is from Born charges and ε∞ found by perturbation theory with PBEsol+U, on the crystal as relaxed in PBEsol+U, with a U of 2.8 eV on Cr, so the longitudinal modes and the highest frequency are less sure than the rest.", "The optical frequencies at Γ are without the shift of the longitudinal modes.", "The sums over the modes are given whether or not the crystal survives to each temperature, and leave out anharmonicity, thermal expansion and the spins' part.", "An instability between the calculated wavevectors could be missed, as could a weak one to a uniform strain.", "The Debye temperature is that of a Debye spectrum with the same mean frequency, and can lie far from the usual one, which rests on the sound waves.", "The dispersion's lines are in the reciprocal axes of the conventional cell, and run from Γ up to the wave that doubles the primitive cell. A point with * is interpolated, which is least sure for the lowest branches, and can make a real mode imaginary. At ζ = 0 the longitudinal modes have their shift for that direction.", "Wavevectors q are in the reciprocal axes of the conventional cell.", "The remaining notes are on the crystal's structure and ground state.", "In our tests on oxides, the gap in r²SCAN with a U missed measured ones by 0.5 eV on average, and was about as often too wide as too narrow.", "r²SCAN+U can choose the wrong magnetic order, or give one to a crystal that really has none."], "structure": {"cell": {"a": 5.649, "b": 6.592, "c": 9.251, "alpha": 109.32, "beta": 102.17, "gamma": 98.69}, "sites": [["Sr", "2i", 0.2341, 0.2033, 0.4415], ["Mg", "2i", 0.5052, 0.4187, 0.1485], ["Cr", "2i", 0.1392, 0.8537, 0.0441], ["P", "2i", 0.1165, 0.5781, 0.2614], ["P", "2i", 0.3402, 0.0246, 0.7951], ["O", "2i", 0.121, 0.9311, 0.8486], ["O", "2i", 0.1303, 0.411, 0.0997], ["O", "2i", 0.1352, 0.4777, 0.7043], ["O", "2i", 0.1593, 0.8086, 0.2539], ["O", "2i", 0.2488, 0.9895, 0.6208], ["O", "2i", 0.3407, 0.5581, 0.3797], ["O", "2i", 0.4544, 0.1069, 0.1773], ["O", "2i", 0.4554, 0.2731, 0.904]], "relaxed_in": "r²SCAN+U (U = 1 eV on Cr)", "starting_structure": "a calculated one from the Materials Project"}, "values": {"has_imaginary_modes": false, "highest_frequency_cm-1": 1167, "optical_frequencies_at_gamma_cm-1": [80, 84, 97, 108, 111, 133, 140, 150, 158, 160, 167, 174, 174, 182, 186, 192, 196, 210, 212, 218, 220, 226, 231, 235, 237, 260, 260, 267, 268, 291, 305, 308, 324, 330, 344, 350, 353, 376, 387, 417, 425, 445, 446, 474, 479, 488, 502, 552, 560, 564, 571, 574, 584, 587, 592, 612, 616, 644, 647, 897, 904, 943, 950, 956, 956, 970, 1000, 1004, 1014, 1050, 1052, 1074, 1077, 1106, 1153], "highest_longitudinal_frequency_at_gamma_cm-1": 1166, "frequencies_at_zone_boundary_cm-1": {"q = (0, 0, 1/2)": [49, 62, 66, 78, 90, 98, 110, 114, 123, 129, 155, 155, 158, 164, 164, 181, 181, 186, 198, 204, 210, 210, 219, 229, 229, 232, 239, 243, 256, 259, 266, 270, 296, 306, 314, 319, 332, 341, 350, 353, 379, 403, 416, 427, 447, 448, 473, 481, 486, 502, 553, 562, 568, 570, 580, 585, 595, 598, 615, 618, 645, 648, 897, 905, 945, 952, 957, 957, 989, 1002, 1014, 1019, 1049, 1053, 1072, 1080, 1155, 1160], "q = (1/2, 0, 0)": [52, 88, 93, 95, 107, 114, 121, 124, 140, 150, 156, 159, 164, 175, 176, 181, 185, 188, 190, 198, 207, 217, 218, 226, 227, 239, 244, 246, 261, 263, 270, 272, 289, 291, 301, 302, 345, 352, 359, 367, 372, 384, 423, 428, 454, 458, 468, 469, 485, 499, 551, 559, 567, 576, 579, 581, 584, 593, 616, 622, 651, 651, 902, 914, 940, 952, 954, 960, 979, 982, 1014, 1041, 1068, 1071, 1088, 1113, 1122, 1125], "q = (0, 1/2, 1/2)": [65, 82, 83, 95, 99, 103, 109, 110, 121, 124, 150, 154, 157, 161, 166, 175, 184, 186, 194, 200, 202, 212, 217, 222, 229, 241, 246, 246, 258, 268, 274, 284, 295, 299, 316, 324, 341, 348, 358, 360, 366, 368, 422, 426, 446, 449, 476, 485, 487, 493, 550, 558, 571, 571, 582, 584, 591, 604, 616, 618, 646, 649, 898, 908, 938, 949, 957, 966, 981, 989, 1008, 1037, 1053, 1053, 1073, 1099, 1137, 1160], "q = (0, 1/2, 0)": [65, 73, 88, 90, 103, 105, 120, 122, 128, 129, 138, 143, 157, 162, 165, 171, 181, 186, 193, 194, 207, 211, 215, 222, 226, 234, 247, 248, 260, 270, 273, 283, 293, 300, 321, 330, 345, 349, 358, 359, 369, 373, 424, 424, 445, 452, 477, 482, 487, 493, 550, 557, 568, 576, 582, 591, 592, 596, 612, 621, 645, 648, 899, 906, 938, 950, 959, 970, 981, 988, 1004, 1037, 1050, 1056, 1103, 1110, 1110, 1146], "q = (1/2, 1/2, 1/2)": [68, 74, 83, 114, 116, 118, 121, 121, 130, 138, 145, 155, 159, 168, 174, 177, 188, 192, 200, 208, 213, 214, 223, 228, 234, 235, 248, 251, 258, 260, 264, 266, 292, 302, 308, 313, 331, 332, 357, 361, 388, 406, 427, 429, 451, 454, 467, 470, 493, 499, 553, 560, 566, 572, 576, 577, 583, 601, 610, 618, 647, 648, 901, 909, 934, 947, 954, 957, 987, 990, 999, 1020, 1067, 1082, 1095, 1104, 1122, 1141], "q = (1/2, 1/2, 0)": [71, 78, 93, 96, 112, 117, 120, 121, 134, 142, 147, 153, 156, 168, 177, 183, 188, 191, 200, 206, 206, 210, 216, 226, 238, 242, 248, 250, 250, 256, 267, 268, 298, 305, 311, 317, 332, 339, 355, 360, 385, 404, 426, 427, 452, 454, 464, 476, 496, 497, 552, 563, 563, 572, 575, 577, 582, 598, 611, 621, 647, 650, 900, 908, 936, 951, 952, 959, 981, 998, 1000, 1018, 1064, 1078, 1095, 1116, 1118, 1136], "q = (1/2, 0, 1/2)": [75, 79, 97, 97, 111, 115, 129, 130, 133, 137, 142, 160, 163, 170, 177, 181, 189, 190, 192, 202, 204, 220, 221, 223, 231, 238, 243, 245, 256, 256, 274, 275, 293, 294, 301, 302, 347, 355, 362, 365, 373, 384, 421, 427, 451, 457, 468, 469, 482, 499, 552, 561, 570, 575, 577, 579, 588, 591, 616, 621, 646, 659, 903, 910, 942, 954, 955, 959, 972, 986, 1013, 1039, 1071, 1078, 1083, 1095, 1127, 1135]}, "dispersion_cm-1": {"(ζ, 0, 0)": {"ζ = 0": [0, 0, 0, 80, 84, 108, 111, 111, 134, 140, 149, 159, 161, 167, 174, 179, 182, 186, 195, 196, 210, 214, 220, 221, 229, 231, 235, 241, 260, 262, 268, 270, 291, 308, 316, 324, 330, 344, 350, 371, 376, 395, 417, 428, 445, 448, 474, 483, 488, 504, 554, 560, 564, 571, 575, 587, 591, 592, 616, 626, 644, 656, 897, 914, 943, 950, 956, 960, 979, 1004, 1013, 1014, 1052, 1074, 1077, 1096, 1126, 1153], "ζ = 1/4*": [42, 55, 82, 90, 97, 111, 114, 130, 135, 143, 150, 157, 163, 165, 172, 180, 185, 187, 196, 202, 207, 213, 214, 224, 231, 232, 236, 245, 251, 260, 269, 277, 293, 295, 309, 313, 339, 345, 356, 369, 380, 391, 422, 428, 449, 451, 471, 475, 487, 502, 552, 559, 566, 573, 576, 584, 589, 594, 614, 625, 646, 654, 899, 914, 941, 950, 955, 961, 978, 991, 1013, 1033, 1061, 1073, 1079, 1102, 1124, 1142], "ζ = 1/2": [52, 88, 93, 95, 107, 114, 121, 124, 140, 150, 156, 159, 164, 175, 176, 181, 185, 188, 190, 198, 207, 217, 218, 226, 227, 239, 244, 246, 261, 263, 270, 272, 289, 291, 301, 302, 345, 352, 359, 367, 372, 384, 423, 428, 454, 458, 468, 469, 485, 499, 551, 559, 567, 576, 579, 581, 584, 593, 616, 622, 651, 651, 902, 914, 940, 952, 954, 960, 979, 982, 1014, 1041, 1068, 1071, 1088, 1113, 1122, 1125]}, "(0, ζ, 0)": {"ζ = 0": [0, 0, 0, 81, 84, 99, 108, 111, 134, 140, 149, 159, 164, 167, 174, 177, 185, 186, 193, 196, 210, 213, 220, 224, 229, 231, 235, 247, 260, 260, 268, 270, 300, 308, 324, 330, 343, 347, 350, 360, 376, 388, 417, 425, 445, 447, 474, 480, 488, 502, 552, 560, 567, 571, 584, 587, 592, 594, 616, 617, 644, 647, 897, 904, 950, 954, 956, 959, 986, 1004, 1014, 1016, 1050, 1052, 1074, 1105, 1125, 1153], "ζ = 1/4*": [49, 53, 74, 78, 93, 96, 111, 118, 131, 136, 146, 146, 155, 162, 170, 176, 184, 188, 191, 203, 205, 211, 220, 226, 230, 232, 238, 249, 258, 264, 273, 277, 292, 310, 319, 332, 343, 346, 353, 358, 372, 383, 421, 425, 445, 449, 476, 481, 486, 498, 551, 559, 566, 574, 583, 588, 592, 596, 612, 621, 645, 647, 898, 905, 943, 950, 959, 965, 985, 993, 1008, 1031, 1050, 1054, 1084, 1107, 1121, 1150], "ζ = 1/2": [65, 73, 88, 90, 103, 105, 120, 122, 128, 129, 138, 143, 157, 162, 165, 171, 181, 186, 193, 194, 207, 211, 215, 222, 226, 234, 247, 248, 260, 270, 273, 283, 293, 300, 321, 330, 345, 349, 358, 359, 369, 373, 424, 424, 445, 452, 477, 482, 487, 493, 550, 557, 568, 576, 582, 591, 592, 596, 612, 621, 645, 648, 899, 906, 938, 950, 959, 970, 981, 988, 1004, 1037, 1050, 1056, 1103, 1110, 1110, 1146]}, "(0, 0, ζ)": {"ζ = 0": [0, 0, 0, 84, 85, 102, 108, 111, 138, 140, 149, 159, 161, 167, 174, 182, 186, 191, 196, 205, 210, 214, 220, 221, 226, 231, 235, 237, 260, 261, 268, 268, 295, 306, 308, 324, 330, 348, 350, 353, 376, 403, 417, 426, 445, 447, 474, 479, 488, 502, 553, 560, 567, 571, 578, 587, 592, 601, 616, 616, 644, 649, 897, 905, 947, 950, 956, 957, 988, 1004, 1014, 1018, 1050, 1052, 1074, 1078, 1153, 1157], "ζ = 1/4*": [30, 38, 61, 76, 85, 95, 111, 114, 121, 143, 152, 157, 162, 165, 177, 180, 183, 187, 196, 201, 209, 212, 218, 227, 229, 230, 238, 240, 259, 260, 266, 269, 296, 306, 312, 322, 331, 344, 350, 353, 377, 403, 416, 426, 446, 447, 473, 480, 487, 502, 553, 561, 567, 570, 579, 586, 593, 600, 615, 617, 644, 648, 897, 905, 946, 951, 956, 958, 989, 1003, 1014, 1019, 1050, 1053, 1072, 1079, 1154, 1159], "ζ = 1/2": [49, 62, 66, 78, 90, 98, 110, 114, 123, 129, 155, 155, 158, 164, 164, 181, 181, 186, 198, 204, 210, 210, 219, 229, 229, 232, 239, 243, 256, 259, 266, 270, 296, 306, 314, 319, 332, 341, 350, 353, 379, 403, 416, 427, 447, 448, 473, 481, 486, 502, 553, 562, 568, 570, 580, 585, 595, 598, 615, 618, 645, 648, 897, 905, 945, 952, 957, 957, 989, 1002, 1014, 1019, 1049, 1053, 1072, 1080, 1155, 1160]}}, "density_of_states": {"bin_width_cm-1": 100, "percent_of_modes": [6, 19, 18, 11, 10, 11, 5, 0, 1, 9, 7, 3]}, "mean_frequency_cm-1": 462, "mean_frequency_by_element_cm-1": {"Sr": 130, "Mg": 279, "Cr": 250, "P": 640, "O": 509}, "debye_temperature_of_the_mean_frequency_K": 887, "widest_gap_cm-1": 238, "branch_groups": [{"branches": 42, "range_cm-1": [0, 408], "kinetic_energy_percent": {"O": 49, "Sr": 14, "Mg": 13, "Cr": 13, "P": 10}}, {"branches": 2, "range_cm-1": [416, 431], "kinetic_energy_percent": {"O": 93}}, {"branches": 6, "range_cm-1": [444, 504], "kinetic_energy_percent": {"O": 85}}, {"branches": 10, "range_cm-1": [549, 629], "kinetic_energy_percent": {"O": 78, "P": 19}}, {"branches": 2, "range_cm-1": [644, 659], "kinetic_energy_percent": {"O": 77, "P": 18}}, {"branches": 2, "range_cm-1": [897, 916], "kinetic_energy_percent": {"O": 82, "P": 17}}, {"branches": 8, "range_cm-1": [934, 1041], "kinetic_energy_percent": {"O": 72, "P": 27}}, {"branches": 6, "range_cm-1": [1049, 1167], "kinetic_energy_percent": {"O": 58, "P": 42}}], "zero_point_energy_meV_per_atom": 86.0, "vibrational_free_energy_meV_per_atom": {"50 K": 86, "100 K": 85, "200 K": 77, "298 K": 62, "600 K": -14, "1000 K": -168}, "vibrational_entropy_J_per_K_mol_atoms": {"50 K": 1.0, "100 K": 4.1, "200 K": 11.1, "298 K": 17.1, "600 K": 30.7, "1000 K": 42.4}, "isochoric_heat_capacity_J_per_K_mol_atoms": {"50 K": 2.4, "100 K": 7.0, "200 K": 13.2, "298 K": 16.8, "600 K": 21.9, "1000 K": 23.7}, "isochoric_specific_heat_at_298_K_J_per_g_K": 0.619, "mean_on_site_force_constant_N_per_m": {"Sr": 106, "Mg": 130, "Cr": 245, "P": 1000, "O": 334}, "rms_displacement_along_one_axis_at_298_K_Å": {"Sr": 0.09, "Mg": 0.092, "Cr": 0.076, "P": 0.069, "O": 0.092}, "rms_displacement_along_one_axis_at_0_K_Å": {"Sr": 0.042, "Mg": 0.055, "Cr": 0.042, "P": 0.04, "O": 0.058}, "rms_displacement_by_axis_at_298_K_Å": {"Sr": {"a": 0.108, "b": 0.084, "c": 0.083}, "Mg": {"a": 0.083, "b": 0.092, "c": 0.105}, "Cr": {"a": 0.078, "b": 0.078, "c": 0.074}, "P": {"a": 0.069, "b": 0.066, "c": 0.073}, "O": {"a": 0.094, "b": 0.087, "c": 0.097}}}, "ground_state": {"method": "r²SCAN+U", "program": "dft", "energy_above_hull_meV_per_atom": 30, "magnetic_order": "antiferromagnetic"}, "notes_on_the_results": {"notes": ["The zone's boundary is listed only where a wave doubles the cell. The softest mode there has 47% of its kinetic energy on O, 20% on Cr, 17% on Mg and 13% on P. Mg moves furthest.", "The forces are those of its calculated antiferromagnetic order at 0 K."]}, "run_times": {"this_property": ["r²SCAN+U single point, 352 runs (spin-polarised): from 20 s (26 atoms, 64 k-points) to 90 s (52 atoms, 32 k-points) on 16 vCPUs, summing to 5.2 h.", "PBEsol+U single point, 3 runs (26 atoms, spin-polarised): from 16 s (36 k-points) to 38 s (140 k-points) on 16 vCPUs (AMD EPYC), summing to 71 s.", "PBEsol+U search for the lowest filling of the orbitals (26 atoms, 12 k-points, spin-polarised, light settings): 23 s on 4 vCPUs (AMD EPYC).", "PBEsol+U relaxation (26 atoms, 36 k-points, spin-polarised, 6 steps): 37 s on 16 vCPUs (AMD EPYC).", "PBEsol+U single point with band energies, 2 runs (26 atoms, 140 k-points, spin-polarised): 40 s (bands at 15 k-points) and 90 s (bands at 140 k-points) on 16 vCPUs (AMD EPYC).", "PBEsol+U DFPT permittivity and Born charges with their ground state (26 atoms, 60 k-points, further k-points of its own for the field's response, spin-polarised): 88 s on 16 vCPUs (Intel Xeon 6975P-C).", "phonopy, phonon spectrum and thermal properties from given force constants (26 atoms): 12 s on 4 vCPUs (AMD EPYC).", "phonopy, phonon density of states from given force constants (26 atoms): 5 s on 4 vCPUs (AMD EPYC).", "phonopy, phonon dispersion from given force constants (26 atoms): 2 s on 4 vCPUs (AMD EPYC).", "Together these used 85 vCPU-hours."]}}